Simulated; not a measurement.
{"formula": "Ba8AuGa2", "space_group": "C2/m", "property": "electric field gradients and quadrupole couplings", "method": {"name": "r²SCAN", "program": "dft", "known_error": "In our tests on 74 crystals, 83 quadrupole couplings of various elements lay typically 10% from the measured ones, and within 25% four times in five, though small ones can be far off."}, "notes": ["The gradients are for atoms at rest. Vzz is the tensor's principal value of largest size. A coupling is the size of eQVzz/h, for the isotope's tabulated quadrupole moment Q (Stone, IAEA, INDC(NDS)-0833, 2021). A site's number counts its element's sites in the structure's order. The gradients are calculated with harder PAW data than usual, which can change the gradients at elements other than Au by about a tenth.", "Spin–orbit coupling is left out, which can move the gradients at and beside Au. In our tests it moved some heavy elements' by next to nothing, and Bi's in Bi₂Se₃ by over half."], "caution": "Some of these results are doubtful; see the notes after them.", "structure": {"cell": {"a": 21.399, "b": 5.683, "c": 8.053, "beta": 102.49}, "sites": [["Ba", "4i", 0.0935, 0, 0.429], ["Ba", "4i", 0.1646, 0, 0.9662], ["Ba", "4i", 0.2862, 0, 0.6773], ["Ba", "4i", 0.4576, 0, 0.1944], ["Au", "2a", 0, 0, 0], ["Ga", "4i", 0.308, 0, 0.276]], "relaxed_in": "r²SCAN", "starting_structure": "a calculated one from the Alexandria database"}, "values": {"sites": {"Ba1": {"Vzz_1e21_V_per_m2": -9.01, "asymmetry": 0.91, "isotope": "137Ba", "quadrupole_coupling_size_MHz": 51.4, "highest_NQR_line_MHz": 29.0}, "Ba2": {"Vzz_1e21_V_per_m2": 2.0, "asymmetry": 0.53, "isotope": "137Ba", "quadrupole_coupling_size_MHz": 11.4, "highest_NQR_line_MHz": 5.97}, "Ba3": {"Vzz_1e21_V_per_m2": 2.69, "asymmetry": 0.35, "isotope": "137Ba", "quadrupole_coupling_size_MHz": 15.4, "highest_NQR_line_MHz": 7.84}, "Ba4": {"Vzz_1e21_V_per_m2": -4.9, "asymmetry": 0.48, "isotope": "137Ba", "quadrupole_coupling_size_MHz": 28.0, "highest_NQR_line_MHz": 14.5}, "Ga": {"Vzz_1e21_V_per_m2": -3.95, "asymmetry": 0.69, "isotope": "69Ga", "quadrupole_coupling_size_MHz": 16.3, "highest_NQR_line_MHz": 8.8}}}, "ground_state": {"method": "r²SCAN", "program": "dft", "energy_above_hull_meV_per_atom": 24, "magnetic_order": "none", "kind_of_order_is_decided_in_this_method": false}, "notes_on_the_results": {"notes": ["By Löwdin's projections, Au's d orbitals hold 9.72 electrons, and dxy + dx²−y² − (dxz + dyz)/2 − dz² is 0.00, with z along the axis of Vzz. These counts move charge from anions to cations, so they compare only between sites with like neighbours, and to about 0.03 electron. A positive imbalance makes Vzz more positive, but uneven p orbitals, which aren't counted, often outweigh it.", "At Ba1, Ba2, Ba3, Ba4 and Ga, a coarser mesh of k-points may change the gradient by up to a quarter, or by 0.04 × 10²¹ V/m² where it is small.", "Where the asymmetry is near 1, Vzz's sign and axis say little.", "The remaining notes are on the crystal's structure and ground state.", "The magnetic order is undecided, since the lowest states are too close to rank with confidence. No moments are counted, by the atomic spheres and the net moment, but the run that gives the ground state's energy is spin-polarised, which the real crystal may not be. Its spin density's absolute value adds up to 0.19 μB per atom. Other results here may be for a state without spin.", "In its magnetic order, a distortion shifts atoms by up to 0.01 Å, which is averaged out in the structure that is given."]}, "run_times": {"this_property": ["r²SCAN single point with electric field gradients, 2 runs (11 atoms, 800 eV cutoff): 85 s (200 k-points) and 2.8 min (392 k-points) on 16 vCPUs (AMD EPYC).", "r²SCAN single point (11 atoms, 200 k-points, spin-polarised): 13 min on 16 vCPUs (AMD EPYC).", "Together these used 4.7 vCPU-hours."]}}